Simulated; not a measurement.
{"formula": "Nb2CoB2", "space_group": "P4/mbm", "property": "relaxed structure and formation energy", "method": {"name": "r²SCAN", "program": "dft", "known_error": "On magnetic metals in our tests, it missed measured formation enthalpies by 0.08 eV per atom and volumes by 2% on average. Its competing phases and elements may have used any of our builds. Put on one zero, their energies agreed within 0.13 meV per atom in nine of ten, but about one magnetic run in fifty ended in another state."}, "notes": ["A learned potential took the relaxation's first steps, and DFT finished it. No distortion of lower symmetry was looked for, except any that an order of spins or orbitals brings, so the crystal may be unstable against one.", "The hull is built from a list of measured and predicted phases of these elements, in the same method. Most of those were relaxed by a learned potential and then loosely by DFT, which in a few left the potential's cell as it was.", "In our tests the cohesive energies of 22 transition metals missed by 0.4 eV per atom on average, and a compound carries its elements' errors in proportion.", "The states at the Fermi level are averaged over about 0.1 eV.", "The formation energy is relative to bcc Nb, ferromagnetic fcc Co (lower in r²SCAN than its usual form) and α-rhombohedral B.", "r²SCAN puts the magnetic metals Cr, Fe and Co too low in energy beside many of their compounds, so one that has been made can seem unstable, most of all where that element is among its competing phases. In our tests, the formation energies of CoSb, Co₂P, Zr₂Co, HfCo₂, FeGe, FeSi and Cr₃Si lay about 0.1 to 0.2 eV per atom above measured ones, but those of Pt's alloys with Cr or Fe (CrPt₃, FePt, FePt₃ and Fe₃Pt) lay about as far below.", "r²SCAN can give a metal moments that are too large, or that the real one lacks, and can choose the wrong order."], "structure": {"cell": {"a": 5.866, "c": 3.292}, "sites": [["Nb", "4g", 0.1817, 0.6817, 0], ["Co", "2b", 0, 0, 0.5], ["B", "4h", 0.3922, 0.8922, 0.5]], "relaxed_in": "r²SCAN", "before_relaxation": {"source": "a calculated one from the Alexandria database", "space_group": "P4/mbm", "cell": {"a": 5.85, "c": 3.335}, "sites": [["Nb", "4g", 0.1815, 0.6815, 0], ["Co", "2b", 0, 0, 0.5], ["B", "4h", 0.3908, 0.8908, 0.5]]}}, "values": {"formation_energy_eV_per_atom": -0.663, "energy_above_hull_meV_per_atom": 17, "cohesive_energy_eV_per_atom": 6.66, "band_gap_eV": 0.0, "states_at_fermi_level_per_eV_per_atom": 0.31, "unenhanced_sommerfeld_coefficient_mJ_per_K2_per_mol_of_atoms": 0.72, "density_g_per_cm3": 7.81, "volume_Å3_per_atom": 11.33, "magnetic_order": "ferromagnetic", "kind_of_order_is_decided_in_this_method": true, "net_moment_μB_per_formula_unit": 2.05, "dimensions_of_bonding": 3, "is_polar": false, "nearest_neighbours_Å": {"B–B": 1.79, "Co–B": 2.39, "Nb–B": 2.4}, "neighbours": {"Nb": "6 B at 2.40 Å, 4 Co at 2.71 Å and 7 Nb (1 at 3.01, 4 at 3.04 and 2 at 3.29 Å)", "Co": "4 B at 2.39 Å and 8 Nb at 2.71 Å", "B": "1 B at 1.79 Å, 2 Co at 2.39 Å and 6 Nb at 2.40 Å"}, "shortest_distances_of_other_pairs_Å": {"Co–Co": 3.29}, "lowest_mixture_of_other_formulas": [{"formula": "NbB", "space_group": "Cmcm", "share_of_atoms": 0.8, "formation_energy_eV_per_atom": -0.851, "structure_is_from": "the Materials Project"}, {"formula": "Co", "share_of_atoms": 0.2}], "energy_above_that_mixture_meV_per_atom": 17}, "notes_on_the_results": {"notes": ["Another structure of this formula, one from Alexandria in space group Immm, lies 25 meV per atom above the crystal."]}, "run_times": {"relaxation_and_ground_state": ["The learned potential PET-OMat, first guess at the structure, which DFT may not use (10 atoms): 9 s on 4 vCPUs (AMD EPYC).", "r²SCAN single point, 6 runs (10 atoms): from 6 s (384 k-points, light settings) to 20 s (720 k-points, spin-polarised) on 4 vCPUs (AMD EPYC), summing to 66 s.", "r²SCAN single point, 8 runs (spin-polarised): from 8 s (20 atoms, 192 k-points, light settings) to 24 s (40 atoms, 100 k-points, light settings) on 16 vCPUs (AMD EPYC), summing to 1.9 min.", "r²SCAN relaxation, 2 runs (spin-polarised): 10 s (10 atoms, 350 k-points, 6 steps) and 14 s (20 atoms, 192 k-points, 4 steps) on 16 vCPUs (AMD EPYC).", "r²SCAN single point with band energies (10 atoms, 720 k-points, bands at 198 k-points, spin-polarised): 14 s on 16 vCPUs (AMD EPYC).", "Together these used 46 vCPU-minutes."]}}